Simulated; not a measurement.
{"formula": "Zn2Fe3VO8", "space_group": "C2/m", "property": "a calculation that gave no result", "of": {"calculation": "magnetocrystalline anisotropy", "settings": {"functional": "r2SCAN", "self-consistent": false}}, "method": {"name": "magnetocrystalline anisotropy, for the crystal as relaxed in r²SCAN+U (U = 2.5 eV on Fe and 1 eV on V)", "program": "dft"}, "notes": ["The remaining notes are on the crystal's structure and ground state.", "In our tests on oxides, the gap in r²SCAN with a U missed measured ones by 0.5 eV on average, and was about as often too wide as too narrow.", "r²SCAN+U can choose the wrong magnetic order, or give one to a crystal that really has none.", "With a U, an order of the d orbitals can distort a crystal far more than it really does."], "caution": "The crystal's structure or ground state is in some doubt; see the notes after the results.", "structure": {"cell": {"a": 10.323, "b": 5.95, "c": 5.955, "beta": 124.81}, "sites": [["Zn", "4i", 0.3736, 0, 0.1227], ["Fe", "2a", 0, 0, 0], ["Fe", "4f", 0.25, 0.25, 0.5], ["V", "2c", 0, 0, 0.5], ["O", "4i", 0.238, 0, 0.2571], ["O", "4i", 0.2421, 0, 0.7215], ["O", "8j", 0.0087, 0.2288, 0.2628]], "relaxed_in": "r²SCAN+U (U = 2.5 eV on Fe and 1 eV on V)", "starting_structure": "a guess, made by putting other elements into another crystal's structure, and relaxing or resizing it with learned potentials"}, "ground_state": {"method": "r²SCAN+U", "program": "dft", "energy_above_hull_meV_per_atom": 0, "magnetic_order": "antiferromagnetic", "kind_of_order_is_decided_in_this_method": false}, "notes_on_the_results": {"notes": ["The anisotropy is not settled, since the spins' response to spin–orbit coupling comes out unstable. An unstable response may be the method's fault, or the calculated collinear order may be no minimum.", "The remaining notes are on the crystal's structure and ground state.", "The crystal's structure is within 0.1 Å of space group R-3m.", "The crystal's relaxation began in space group R-3m with 14 atoms in the primitive cell, and didn't keep that symmetry.", "The magnetic order is undecided, since the lowest states are too close to rank with confidence.", "The gap depends on the order: in r²SCAN+U and on the same k-points, another state, with a net moment of 13.0 μB per formula unit, has a gap that is 0.40 eV narrower."]}, "run_times": {"this_calculation": ["r²SCAN single point with force-theorem magnetic anisotropy, stopped by an error, 3 runs (28 atoms, 64 k-points, spin-polarised): 2.1 to 3.9 min each on 16 vCPUs (AMD EPYC), summing to 8.4 min."]}}